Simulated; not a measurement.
{"formula": "In2Ge2O7", "space_group": "Fd-3m", "property": "point defect", "of": {"defect": "interstitial H"}, "method": {"name": "r²SCAN supercell at one k-point, searched from several starting structures in PBEsol, corrected for its size, and set against HSE06's band edges", "program": "VASP 6.6.1, with our DFT code for the band edges and the permittivity, and pydefect 0.10.1 for the correction", "known_error": "Hydrogen's levels were 0.07 eV from measured ones on average in eight semiconductors, though in wide gaps it came out deep where a shallow state is also seen; formation energies were 0.5 eV off for Schottky and Frenkel pairs, nearly all in halides, and a like calculation of neutral oxygen vacancies was 0.8 eV off."}, "notes": ["Charges from +1 to −1 were calculated, in a supercell of 88 atoms whose images lie 9.7 Å apart. There, at one mean-value k-point, away from Γ, VASP relaxed twelve defect structures with PBEsol, and then, with r²SCAN, the best at each charge that the defect held. A relaxation stops, often at its first step in the second functional, once it is predicted to gain under 4 meV more in the first or 8 meV in the second, and that gain is counted. One that runs out of steps may have up to 50 meV left. The size correction (after Kumagai and Oba) uses a static permittivity of 19.8.", "Only its likeliest places were calculated, so a lower one may have been missed. Only the nearest neighbours are listed, so longer bonds may be left out. HSE06 often makes so wide a gap too narrow, by a few tenths of an eV or, in the widest, by over 2 eV, so levels may lie further from one edge or both than is given, and one just inside the true gap may be missed. The edges' error also passes into the formation energies of charged states, and of those with a shallow or localised carrier.", "The remaining notes are on the crystal's structure and ground state.", "The gap of an oxide of Zn, Cd, In or tetravalent Sn in r²SCAN is often half the real one."], "caution": "Some of these results are doubtful; see the notes after them.", "structure": {"origin_choice": 2, "cell": {"a": 9.738}, "sites": [["In", "16c", 0, 0, 0], ["Ge", "16d", 0.5, 0.5, 0.5], ["O", "8a", 0.125, 0.125, 0.125], ["O", "48f", 0.4214, 0.125, 0.125]], "relaxed_in": "r²SCAN", "starting_structure": "a calculated one from the Materials Project"}, "values": {"host_band_gap_eV": 3.09, "stable_charges": [1, 0], "transition_levels": [{"charges": "+1/0", "above_valence_band_eV": 3.08, "below_conduction_band_eV": 0.01, "kind": "shallow donor"}], "formation_energy_with_fermi_level_at_valence_band_top_eV": {"+1": -1.58, "0": 1.5}, "formation_energy_with_fermi_level_in_mid_gap_eV": -0.03, "growth_for_these_energies": {"favours_the_defect": "most", "chemical_potentials_from_elements_at_0_K_eV": {"H": -0.71}, "in_equilibrium_with": ["H₂ gas at 1000 K and 1 bar"]}}, "ground_state": {"method": "r²SCAN", "program": "our DFT code", "energy_above_hull_meV_per_atom": 0, "magnetic_order": "none"}, "notes_on_the_results": {"notes": ["Aligned by the mean electrostatic potential, HSE06's valence-band top lies 0.80 eV below r²SCAN's, and its conduction-band bottom 0.21 eV above r²SCAN's, whose gap is 2.07 eV with the supercell's settings. Unless it is said below, a deep level stays put while those edges move, so its depth changes by that edge's shift.", "The level (+1/0) is shallow: no deeper state of its electron was found by a search that began in PBEsol, and a hydrogen-like model with a calculated band mass of 0.23 free-electron masses binds it by under 0.01 eV.", "At a charge of +1, it has 1 O at 0.98 Å.", "With the Fermi level at the valence-band top, the formation energy is 6.86 eV at a charge of −1. By these runs that charge is never stable, and in a larger cell the defect may not keep it.", "H₂ is taken as no richer than at 1000 K and 1 bar, and all else is at 0 K. Steam and hydrogen's other gaseous compounds are counted only as solids at 0 K, so in a crystal that hydrogen reduces easily the true formation energy is higher. With the Fermi level less than 1.58 eV above the valence-band top its energy is below zero, so it would form until it had pushed the Fermi level back."]}, "run_times": {"this_property": ["Our DFT code, r²SCAN single point (22 atoms, 4×4×4 k-mesh): 5 s on 4 vCPUs (AMD EPYC 9R45).", "Our DFT code, HSE06 single point with band energies (22 atoms, 4×4×4 k-mesh, bands at 1 k-point): 37 s on 16 vCPUs (AMD EPYC).", "Our DFT code, r²SCAN single point with band energies (22 atoms, 5×5×5 k-mesh, bands at 4 k-points): 7 s on 4 vCPUs (AMD EPYC 9R45).", "Our DFT code, r²SCAN DFPT Γ-point phonons, permittivity and Born charges with their ground state (22 atoms, 4×4×4 k-mesh, further k-points of its own for the field's response): 2.2 min on 4 vCPUs (Intel Xeon).", "pydefect, finite-size charge corrections, 14 runs: 2 to 3 s each on 4 vCPUs (AMD EPYC), summing to 32 s.", "Its runs, timed or not, include those on the perfect crystal, and any on an element, but not those behind its hull of competing phases."]}}